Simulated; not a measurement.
{"formula": "Ti4CSb2", "space_group": "I4/mmm", "property": "magnetic moments under pressure", "method": {"name": "r²SCAN, from cells of slightly less and more volume with the shape and atoms relaxed, at 0 K", "program": "dft", "known_error": "In our tests of r²SCAN on three strongly magnetic metals, the net moment's fall with pressure was within 12% of the measured one in two of them, but three times too small in YFe₂, and in 29 crystals whose d ln m/d ln V was 1 or more, another meta-GGA found no magnetic order in half, and typically differed by a factor of two in the rest."}, "notes": ["The values leave out spin–orbit coupling.", "The remaining notes are on the crystal's structure and ground state.", "r²SCAN can give a metal moments that are too large, or that the real one lacks, and can choose the wrong order."], "caution": "Some of these results are doubtful; see the notes after them.", "structure": {"cell": {"a": 4.184, "c": 14.053}, "sites": [["Ti", "4c", 0, 0.5, 0], ["Ti", "4e", 0, 0, 0.1502], ["C", "2a", 0, 0, 0], ["Sb", "4e", 0, 0, 0.3535]], "relaxed_in": "r²SCAN", "starting_structure": "a calculated one from the Alexandria database"}, "values": {"log_moment_slope_with_log_volume": 3.3, "hydrostatic_bulk_modulus_GPa": 102}, "ground_state": {"method": "r²SCAN", "program": "dft", "energy_above_hull_meV_per_atom": 54, "magnetic_order": "antiferromagnetic"}, "notes_on_the_results": {"notes": ["With 2% less and more volume (steps of 0.02 in ln V), and the shape and atoms relaxed, in the same magnetic order, the pressure changes by +2.13 and −1.94 GPa, which is a bulk modulus of 102 GPa. Each 1% of volume changes a by 0.36% and c by 0.28%.", "The integral of the spin density's size, which is 0.34 μB per atom, changes by −7.05% when squeezed and by +6.14% when stretched, so d ln m/d ln V is 3.30.", "Its elastic constants didn't settle whether the structure is mechanically stable, and these results are for it with its symmetry kept."]}, "run_times": {"this_property": ["r²SCAN relaxation in a fixed cell, 8 runs (14 atoms, 420 k-points, spin-polarised): from 81 s (3 steps) to 2.2 min (4 steps) on 16 vCPUs (Intel Xeon), summing to 14 min."]}}